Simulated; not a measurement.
{"formula": "BeSe", "space_group": "F-43m", "property": "point defect", "of": {"defect": "Se vacancy"}, "method": {"name": "r²SCAN supercell at one k-point, searched from several starting structures in PBEsol, corrected for its size, and set against HSE06's band edges", "program": "VASP 6.6.1, with our DFT code for the band edges and the permittivity, and pydefect 0.10.1 for the correction", "known_error": "Seven anion vacancies' levels were 0.6 eV from measured ones on average; formation energies were 0.5 eV off for Schottky and Frenkel pairs, nearly all in halides, and a like calculation of neutral oxygen vacancies was 0.8 eV off."}, "notes": ["The remaining notes are on the crystal's structure and ground state.", "The gap in r²SCAN is typically 20 to 30% too narrow, by our tests."], "caution": "Some of these results are doubtful; see the notes after them.", "values": {"host_band_gap_eV": 3.49, "stable_charges": [2, 1, 0], "transition_levels": [{"charges": "+2/+1", "above_valence_band_eV": 1.7, "below_conduction_band_eV": 1.79}, {"charges": "+1/0", "above_valence_band_eV": 1.87, "below_conduction_band_eV": 1.62}], "formation_energy_with_fermi_level_at_valence_band_top_eV": {"+2": -0.26, "+1": 1.44, "0": 3.31, "-1": 6.9, "-2": 10.31, "-3": 14.05}, "formation_energy_with_fermi_level_in_mid_gap_eV": 3.19, "growth_for_these_energies": {"favours_the_defect": "most", "chemical_potentials_from_elements_at_0_K_eV": {"Se": -1.88}, "in_equilibrium_with": ["elemental Be"]}, "opposite_growth": {"chemical_potentials_from_elements_at_0_K_eV": {"Se": 0.0}, "in_equilibrium_with": ["elemental Se"], "adds_to_formation_energy_eV": 1.88}, "unpaired_electrons": {"+2": 0, "+1": 1, "0": 0}, "capture_of_a_carrier": {"charge_before": 2, "captures": "electron", "zero_phonon_line_eV": 1.79, "relaxation_energy_eV": 0.53, "mean_phonon_energy_meV": 34, "huang_rhys_factor": 15.8, "classical_barrier_to_nonradiative_capture_eV": 0.74, "emission_peak_if_radiative_eV": 1.26, "emission_width_at_300_K_eV": 0.42}}, "structure": {"cell": {"a": 5.162}, "sites": [["Be", "4a", 0, 0, 0], ["Se", "4c", 0.25, 0.25, 0.25]], "relaxed_in": "r²SCAN", "starting_structure": "a calculated one from the Materials Project"}, "ground_state": {"method": "r²SCAN", "program": "our DFT code", "energy_above_hull_meV_per_atom": 0, "magnetic_order": "none"}, "notes_on_the_results": {"notes": ["Charges from +2 to −4 were calculated, in a supercell of 54 atoms whose images lie 11.0 Å apart. There, at one mean-value k-point, away from Γ, VASP relaxed 22 defect structures with PBEsol, and then, with r²SCAN, the best at each charge that the defect held. A relaxation stops, often at its first step in the second functional, once it is predicted to gain under 4 meV more in the first or 8 meV in the second, and that gain is counted. One that runs out of steps may have up to 50 meV left. The size correction (after Kumagai and Oba) uses a static permittivity of 7.5.", "Aligned by the mean electrostatic potential, HSE06's valence-band top lies 0.33 eV below r²SCAN's, and its conduction-band bottom 0.04 eV above r²SCAN's, whose gap is 3.12 eV with the supercell's settings. Unless it is said below, a deep level stays put while those edges move, so its depth changes by that edge's shift.", "No negative state was found to be stable in the gap (though the crossing (0/−2) lies only 0.01 eV inside the conduction band).", "At a charge of +2, its 4 nearest Be (at first 2.24 Å away) move about 0.5 Å outwards. At a charge of +1, with one unpaired electron and 64% of the atoms' spin on four Be, its 4 nearest Be (at first 2.24 Å away) move about 0.25 Å outwards. At a charge of 0, its 4 nearest Be (at first 2.24 Å away) move about 0.15 Å inwards.", "At a charge of −2 it or the atoms near it can rearrange, but the best such structure that was found misses being stable by 0.01 eV where it comes nearest: one Be atom nearby moves 1.4 Å towards the site, and then has 3 Be at 2.10 to 2.38 Å and 1 Se at 2.47 Å, while one other Be atom moves 1.3 Å towards the site.", "At a charge of +2 the defect can capture an electron from the conduction-band bottom, which frees 1.79 eV. The atoms then move, by 1.7 amu^½ Å in mass-weighted distance, and give 0.53 eV to phonons, so the emission peaks at 1.26 eV. Of that relaxation, 0.08 eV is the correction for the cell's size, mostly for the ions' polarisation beyond it. The motion and its forces are only those within the cell. By the forces that set off that motion, the phonons' mean energy is 34 meV, and so the Huang–Rhys factor is 16. That makes the band 0.32 eV wide at half its height in the cold, and 0.42 eV at 300 K. The two states' parabolas cross 0.74 eV up, which is the classical barrier to capture without light. Any error in HSE06's gap passes into these energies. Stiff modes rule the phonons' mean energy, so the Huang–Rhys factor is a lower bound. In our tests in GaN, this method's emission peaks were 0.15 to 0.9 eV too low.", "With the Fermi level at the valence-band top, the formation energy is 18.89 eV at a charge of −4. By these runs that charge is never stable, and in a larger cell the defect may not keep it.", "With the Fermi level less than 0.13 eV above the valence-band top its energy is below zero, so it would form until it had pushed the Fermi level back.", "The size correction reaches 2.9 eV, so the energy at a charge of −3 is less sure. The charge +1 is stable by only 0.09 eV, which is within this method's error, so it may not be stable at all. Only the nearest neighbours are listed, so longer bonds may be left out. HSE06 often makes so wide a gap too narrow, by a few tenths of an eV or, in the widest, by over 2 eV, so levels may lie further from one edge or both than is given, and one just inside the true gap may be missed. The edges' error also passes into the formation energies of charged states, and of those with a shallow or localised carrier."]}, "run_times": {"this_property": ["Our DFT code, r²SCAN single point (2 atoms, 7×7×7 k-mesh): 6 s on 4 vCPUs (Intel Xeon).", "Our DFT code, HSE06 single point with band energies (2 atoms, 5×5×5 k-mesh, bands at 2 k-points): 7 s on 16 vCPUs (Intel Xeon).", "Our DFT code, r²SCAN single point with band energies (2 atoms, 8×8×8 k-mesh, bands at 4 k-points): 5 s on 4 vCPUs (Intel Xeon).", "Our DFT code, r²SCAN DFPT Γ-point phonons, permittivity and Born charges with their ground state (2 atoms, 7×7×7 k-mesh, 7×7×7 k-mesh for the density and further k-points of its own for the field's response): 4 s on 4 vCPUs (AMD EPYC).", "pydefect, finite-size charge corrections, 26 runs: 1 to 3 s each on 4 vCPUs (AMD EPYC), summing to 57 s.", "Its runs, timed or not, include those on the perfect crystal, and any on an element, but not those behind its hull of competing phases."]}}